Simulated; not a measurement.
{"formula": "Ta6MoFe", "space_group": "I4/mmm", "property": "magnetic ordering temperature, exchange couplings and magnons", "method": {"name": "r²SCAN linear response, with a classical Monte Carlo", "program": "The DFT code and UppASD 6.0.2"}, "notes": ["The spins are turned slightly, with all the electrons free to relax, and the energy is mapped on E = −Σ J e·e over pairs of unit vectors, so a positive J favours parallel spins.", "The model leaves out anisotropy, which can hold a collinear order against a small gain.", "The Curie–Weiss temperature is much rougher than an ordering temperature, and can have the wrong sign where couplings compete.", "A coupling's neighbours are the number of such pairs that an atom of its first site has, on average.", "The values leave out spin–orbit coupling.", "The remaining notes are on the crystal's structure and ground state.", "r²SCAN puts the magnetic metals Cr, Fe and Co too low in energy beside many of their compounds, so one that has been made can seem unstable, most of all where that element is among its competing phases.", "r²SCAN can give a metal moments that are too large, or that the real one lacks, and can choose the wrong order."], "caution": "Some of these results are doubtful; see the notes after them.", "structure": {"cell": {"a": 4.509, "c": 13.221}, "sites": [["Ta", "4e", 0, 0, 0.2496], ["Ta", "8g", 0, 0.5, 0.1176], ["Mo", "2a", 0, 0, 0], ["Fe", "2b", 0, 0, 0.5]], "relaxed_in": "r²SCAN", "starting_structure": "a calculated one from the Alexandria database"}, "values": {"neel_temperature_K": null, "mean_field_temperature_K": null, "curie_weiss_temperature_K": 26, "model_keeps_the_order": false, "magnon_bandwidth_meV": null, "mean_spins_by_hirshfeld_partitioning_μB": {"Fe": 1.59}, "chief_couplings": [{"pair": "Fe–Fe", "distance_Å": 4.51, "neighbours": 4, "spins": "opposed", "J_meV": -4.3}, {"pair": "Fe–Fe", "distance_Å": 6.38, "neighbours": 2, "spins": "parallel", "J_meV": 9.4}, {"pair": "Fe–Fe", "distance_Å": 6.38, "neighbours": 2, "spins": "parallel", "J_meV": 7.0}, {"pair": "Fe–Fe", "distance_Å": 7.34, "neighbours": 8, "spins": "half opposed", "J_meV": 0.18}, {"pair": "Fe–Fe", "distance_Å": 9.02, "neighbours": 4, "spins": "parallel", "J_meV": -1.2}, {"pair": "Fe–Fe", "distance_Å": 12.75, "neighbours": 2, "spins": "parallel", "J_meV": -2.2}, {"pair": "Fe–Fe", "distance_Å": 12.75, "neighbours": 2, "spins": "parallel", "J_meV": -1.4}, {"pair": "Fe–Fe", "distance_Å": 14.26, "neighbours": 8, "spins": "parallel", "J_meV": 0.31}]}, "ground_state": {"method": "r²SCAN", "program": "dft", "energy_above_hull_meV_per_atom": 37, "magnetic_order": "antiferromagnetic"}, "notes_on_the_results": {"notes": ["In this calculation it is a metal. The spins of Fe are given the atoms' own moments, by Hirshfeld's partitioning, since the DFT code's figure for the moment that turns with each is much smaller, or of the other sign. The magnons depend on that choice, and are rough.", "All of one atom's couplings add up to: Fe +39.5 meV. In such a sum each counts as positive where it favours this order. The model fades them out between 12 and 24 Å, and each sum is of the faded ones, though the chief couplings are given whole. Pairs that the crystal's symmetry relates have different couplings in this order, which no Heisenberg model on a rigid lattice would give. The couplings are therefore averaged, and then add up to: Fe +39.5 meV. In the model, parallel spins lie 16 meV per spin above this order, with the structure held.", "Cooled in UppASD, the model ends in a spiral or canted state, 0.58 meV per spin below this order. That gain is 2.8% of the cooled state's energy. In that state the Fe–Fe pairs at 13.97 Å that are opposed in this order have a mean cosine of +1.00, and the Fe–Fe pairs at 14.68 Å that are parallel in this order have a mean cosine of −1.00. That is for the averaged couplings. With those that were calculated, a small turn lowers this order's energy.", "In a classical Monte Carlo (UppASD) the cooled state orders at 84 K, against 157 K in mean field. Since that state isn't the collinear order that was calculated, neither of its temperatures is given as a value.", "The response is on a k-mesh of 384 points, with a smearing of 0.1 eV.", "A metal's distant couplings converge slowly. In our test on 142 metals of up to 16 atoms, by the force theorem, a k-mesh 1.5 times as fine, with the couplings faded out by 36 Å, changed the mean-field temperature by a median 1%. It changed those stiffnesses and magnon speeds that we would give as values by a median 3%, and one in ten by over 14%, and it reversed the order's stability against small turns in 9 of the metals."]}, "run_times": {"this_property": ["r²SCAN single point (16 atoms, 72 k-points, spin-polarised, light settings): 20 s on 4 vCPUs (Intel Xeon).", "r²SCAN single point with exchange couplings (16 atoms, 384 k-points, spin-polarised): 6.0 min on 16 vCPUs (Intel Xeon).", "UppASD, classical Heisenberg Monte Carlo temperature scan with the model's ground state (2 spins and 434 couplings per cell, supercells of some thousands of spins): 4.7 min on 2 vCPUs (AMD EPYC).", "Together these used 1.8 vCPU-hours."]}}